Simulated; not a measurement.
{"material": "amorphous SiO₂/largely crystalline HfO₂ with an oxide layer of 75% Ac and 25% Ga", "family": "dipole layers between amorphous silica and largely crystalline hafnia", "design": {"dopant": "Ac", "codopant": "Ga", "share": 25}, "added_cations_1e14_per_cm2": {"Ac": 5.44, "Ga": 1.81}, "method": "Learned potentials made this structure. NEP89 quenched the two films, and PET-MAD relaxed them, and then, with every mass set to 25 u, melted the middle of the stack at 5000 K, held it at 3200 K for 4.5 ps, cooled it to 1400 K in 9 ps and then to 100 K, and relaxed it. r²SCAN at 500 eV (PAW, Γ point, dipole correction) then relaxed it for up to 12 steps, towards 0.12 eV/Å. Atoms tagged 0 stayed where the potentials put them, and those tagged 2 moved as one body. The undoped stacks' and crystalline oxides' values were calculated beforehand in the DFT code, with the same PAW files. A threshold shift is the vacuum step of a blank, which is the same stack with a layer of HfO₂, less this stack's.", "check_against_measurements": "This method missed its check: for six elements, differences between mean shifts were 0.32 V off, where 0.25 was allowed and predicting no change gives 0.44. That supports a large change's direction, and not its size. The other quantities are unchecked. No measured shift was compared for Ac. No measured shift was compared for Ga.", "limits": "There is no silicon channel, gate metal or fixed charge, and the layer was put at the interface by hand. The potentials have no explicit long-range electrostatics. PET-MAD's energies favour large dipoles more than r²SCAN's do, so it probably exaggerates differences between layers. The slab's free faces can set its gap. The melt's height is fixed by an assumed volume for each oxide, which the added thickness mostly repeats.", "note": "This is one small glass. Its step scatters from glass to glass by 0.6 to 1.2 V, depending on the layer, so only the mean of many is a prediction. A state's shares are as the DFT code divides it among the atoms, and another division would give other shares.", "zero_of_the_shifts": "The blank only adds HfO₂ to HfO₂, which should shift nothing, yet its vacuum step lies 0.26 ± 0.05 V from that of the stack with no layer, for an unknown cause. So the zero of these shifts is unsure by about that much, and those from the blank were mostly more negative than the measured ones.", "threshold_shift_of_all_cells_V": {"mean": -0.491, "standard_error": 0.072, "cells": 126, "mean_from_the_stack_with_no_layer": -0.238}, "r2SCAN": {"vacuum_step_hafnia_less_silica_eV": -1.299, "slab_gap_eV": 3.671, "highest_filled_state_shares": {"Si": 0.03, "O": 0.93, "Hf": 0.0, "Ac": 0.04, "Ga": 0.0}, "lowest_empty_state_shares": {"Si": 0.0, "O": 0.39, "Hf": 0.6, "Ac": 0.0, "Ga": 0.0}, "threshold_shift_V": -0.533, "largest_force_left_eV_per_angstrom": 0.088, "dopants": {"Ac": {"effective_coordination_number": 5.59, "oxygen_bond_angstrom": 2.548, "share_of_its_oxygens_on_Si": 0.6, "share_of_its_oxygens_on_Hf": 0.36}, "Ga": {"effective_coordination_number": 3.91, "oxygen_bond_angstrom": 1.868, "share_of_its_oxygens_on_Si": 0.33, "share_of_its_oxygens_on_Hf": 0.33}}, "Si_O_Si_bridges": 39, "oxygens_on_one_Si": 18, "O_O_bonds": 0}, "structure_from_the_learned_potentials": {"cell_angstrom": [10.5, 10.5, 30.0], "elements": "Si O O O O Si O Si O O O O O O O O Si O O O O Si Si O Si Si Si Si O O O O O O O O O Si O O O Si Si O O O Si O Si Si Si Si O O Si O O O O O O O Si Si O O Si Si O Si O O Hf O O O Hf O O Hf O Hf Hf Hf O O O Hf Hf Hf O O O O O O O O O O O Hf O Hf Hf O O O Hf Hf O Hf O Hf O O O O O Hf Hf O O O O O Hf O O O O Hf Hf O Hf O O O O O O O Hf Hf Ac Ac Ac O O Ac O Ga Ac O Ac O O O O O O Ga O O", "tags": "11111001100110100000000001110111011111111100100110011011011010110000000121211111112121121212121212212222112111111121222221222111221221112222122211111111111111111111", "positions_angstrom": [[2.662, 10.293, 11.31], [5.523, 4.039, 11.445], [6.427, 9.652, 12.517], [6.016, 8.289, 14.91], [4.116, 0.094, 10.61], [8.188, 0.898, 7.012], [1.486, 5.811, 5.364], [1.325, 2.165, 12.531], [8.791, 10.013, 13.49], [5.612, 6.841, 7.36], [10.018, 4.666, 8.623], [8.755, 3.236, 10.783], [7.706, 5.432, 11.81], [2.063, 1.444, 7.984], [8.535, 8.994, 10.791], [3.98, 1.221, 6.035], [5.26, 0.381, 6.606], [0.76, 6.857, 7.679], [5.217, 0.581, 8.206], [10.128, 4.132, 6.116], [8.543, 2.496, 7.339], [6.962, 6.324, 8.159], [1.515, 7.2, 6.273], [6.756, 0.891, 6.2], [4.861, 9.972, 9.314], [2.743, 8.845, 13.761], [9.363, 1.752, 10.857], [5.762, 9.59, 14.047], [9.312, 0.175, 6.038], [5.36, 6.56, 11.868], [5.438, 5.348, 16.17], [2.051, 5.683, 12.621], [3.102, 7.544, 6.486], [2.571, 8.915, 12.126], [1.294, 2.498, 14.063], [10.415, 1.509, 12.061], [6.248, 9.436, 9.886], [8.651, 4.172, 12.145], [1.596, 10.345, 10.136], [10.19, 1.473, 9.485], [6.446, 5.595, 9.491], [0.252, 1.534, 17.574], [1.259, 4.335, 6.077], [4.125, 8.691, 8.621], [1.35, 5.598, 10.077], [7.865, 5.227, 7.293], [2.407, 1.551, 6.353], [4.282, 3.152, 17.338], [5.621, 4.088, 17.158], [0.943, 5.465, 8.5], [9.067, 4.085, 7.372], [7.737, 9.14, 9.345], [4.534, 2.937, 13.923], [0.387, 9.993, 7.903], [8.031, 9.868, 12.103], [8.039, 0.867, 11.307], [1.448, 0.438, 5.657], [4.093, 9.772, 14.004], [2.434, 4.637, 15.35], [7.754, 7.709, 8.592], [1.676, 3.353, 11.459], [8.077, 10.421, 8.358], [6.226, 5.481, 11.091], [1.139, 4.891, 11.536], [0.643, 8.482, 5.72], [5.111, 9.277, 6.281], [0.287, 9.986, 6.28], [4.492, 8.036, 7.164], [2.027, 2.975, 5.62], [0.948, 0.635, 8.904], [1.867, 4.512, 7.58], [10.164, 4.825, 12.259], [8.575, 9.834, 23.098], [8.902, 9.965, 20.567], [4.695, 9.827, 24.584], [3.687, 2.88, 20.942], [10.288, 1.067, 20.52], [0.727, 0.425, 18.68], [0.37, 6.358, 15.666], [2.353, 6.443, 19.388], [6.189, 9.761, 20.602], [5.079, 8.107, 20.597], [0.741, 1.073, 24.195], [2.456, 9.8, 19.262], [7.46, 1.085, 22.815], [8.926, 2.77, 20.877], [3.589, 4.77, 19.176], [5.992, 1.08, 24.208], [7.639, 6.349, 19.345], [3.332, 6.318, 23.104], [0.819, 6.28, 20.735], [1.886, 9.82, 24.622], [6.191, 6.329, 20.744], [4.695, 6.322, 24.586], [3.641, 6.381, 21.036], [1.887, 6.318, 24.623], [6.724, 1.029, 18.973], [7.14, 6.334, 24.636], [1.89, 2.819, 24.622], [8.834, 6.35, 20.979], [4.745, 4.578, 22.62], [0.743, 8.071, 24.199], [4.741, 1.075, 22.623], [0.742, 4.571, 24.198], [2.693, 2.991, 19.063], [1.492, 9.429, 14.533], [4.698, 2.83, 24.577], [1.086, 4.824, 18.62], [7.586, 2.895, 18.983], [10.269, 8.128, 20.518], [3.58, 1.105, 19.109], [5.129, 1.054, 20.49], [8.78, 4.682, 19.001], [10.248, 4.52, 20.407], [9.988, 1.085, 22.611], [0.949, 9.878, 20.87], [9.992, 8.079, 22.615], [4.745, 8.07, 22.626], [9.945, 9.834, 24.569], [5.992, 4.58, 24.21], [8.578, 6.334, 23.104], [6.367, 7.962, 18.678], [7.463, 8.082, 22.818], [7.141, 2.832, 24.63], [7.138, 9.832, 24.628], [8.941, 7.898, 18.936], [5.004, 4.61, 20.583], [3.716, 8.087, 19.138], [2.214, 1.07, 22.807], [9.946, 6.329, 24.577], [8.31, 9.971, 17.089], [8.576, 2.835, 23.1], [3.331, 9.821, 23.105], [3.702, 9.834, 20.976], [7.617, 9.645, 18.875], [1.122, 8.144, 18.994], [9.99, 4.582, 22.614], [2.218, 8.069, 22.814], [7.462, 4.587, 22.82], [2.214, 4.57, 22.809], [0.993, 2.79, 20.293], [9.948, 2.83, 24.571], [5.994, 8.078, 24.213], [3.33, 2.822, 23.1], [5.685, 1.91, 12.239], [4.63, 5.31, 13.721], [0.39, 8.819, 16.534], [6.941, 3.097, 16.986], [2.571, 6.608, 17.341], [3.093, 1.872, 15.428], [9.416, 2.019, 18.382], [1.461, 5.236, 16.817], [4.517, 7.829, 16.756], [3.049, 7.348, 14.389], [8.353, 1.252, 15.16], [6.192, 4.734, 18.671], [8.036, 3.209, 13.307], [2.552, 1.072, 12.3], [1.506, 2.551, 17.396], [6.14, 0.573, 14.613], [0.027, 0.85, 16.157], [1.597, 5.998, 14.349], [2.691, 9.634, 17.223], [6.182, 2.918, 20.522]]}, "structure_after_r2SCAN": {"cell_angstrom": [10.5, 10.5, 30.0], "elements": "Si O O O O Si O Si O O O O O O O O Si O O O O Si Si O Si Si Si Si O O O O O O O O O Si O O O Si Si O O O Si O Si Si Si Si O O Si O O O O O O O Si Si O O Si Si O Si O O Hf O O O Hf O O Hf O Hf Hf Hf O O O Hf Hf Hf O O O O O O O O O O O Hf O Hf Hf O O O Hf Hf O Hf O Hf O O O O O Hf Hf O O O O O Hf O O O O Hf Hf O Hf O O O O O O O Hf Hf Ac Ac Ac O O Ac O Ga Ac O Ac O O O O O O Ga O O", "tags": "11111001100110100000000001110111011111111100100110011011011010110000000121211111112121121212121212212222112111111121222221222111221221112222122211111111111111111111", "positions_angstrom": [[2.727, 10.523, 11.321], [5.707, 4.214, 11.596], [6.886, 9.694, 12.471], [6.662, 8.72, 15.01], [4.153, 0.202, 10.558], [8.188, 0.898, 7.012], [1.486, 5.811, 5.364], [1.532, 2.524, 12.511], [9.416, 10.108, 13.199], [5.612, 6.841, 7.36], [10.018, 4.666, 8.623], [8.77, 3.432, 10.66], [7.838, 5.694, 11.697], [2.063, 1.444, 7.984], [8.726, 9.083, 10.632], [3.98, 1.221, 6.035], [5.26, 0.381, 6.606], [0.76, 6.857, 7.679], [5.217, 0.581, 8.206], [10.128, 4.132, 6.116], [8.543, 2.496, 7.339], [6.962, 6.324, 8.159], [1.515, 7.2, 6.273], [6.756, 0.891, 6.2], [4.861, 9.972, 9.314], [3.265, 9.285, 13.85], [9.483, 2.001, 10.774], [6.387, 9.906, 14.021], [9.312, 0.175, 6.038], [5.436, 6.736, 11.889], [5.969, 5.862, 16.196], [2.007, 6.262, 12.609], [3.102, 7.544, 6.486], [2.774, 9.252, 12.288], [1.337, 2.667, 14.069], [10.592, 1.971, 11.958], [6.261, 9.432, 9.885], [8.766, 4.42, 12.002], [1.59, 10.428, 10.198], [10.254, 1.594, 9.41], [6.417, 5.622, 9.488], [0.905, 2.114, 17.709], [1.259, 4.335, 6.077], [4.125, 8.691, 8.621], [1.412, 5.742, 10.026], [7.865, 5.227, 7.293], [2.407, 1.551, 6.353], [4.966, 3.758, 17.552], [6.263, 4.71, 17.279], [0.943, 5.465, 8.5], [9.067, 4.085, 7.372], [7.748, 9.144, 9.325], [4.708, 3.053, 13.996], [0.387, 9.993, 7.903], [8.424, 9.973, 11.973], [8.289, 1.003, 11.264], [1.448, 0.438, 5.657], [4.701, 10.13, 13.917], [2.738, 5.14, 15.317], [7.754, 7.709, 8.592], [2.015, 3.801, 11.645], [8.077, 10.421, 8.358], [6.292, 5.655, 11.111], [1.276, 5.262, 11.58], [0.643, 8.482, 5.72], [5.111, 9.277, 6.281], [0.287, 9.986, 6.28], [4.492, 8.036, 7.164], [2.027, 2.975, 5.62], [0.948, 0.635, 8.904], [1.867, 4.512, 7.58], [10.272, 5.024, 12.132], [9.432, 10.506, 23.191], [9.695, 10.604, 20.7], [5.551, 10.499, 24.677], [4.506, 3.521, 21.031], [11.076, 1.732, 20.623], [1.434, 1.003, 18.787], [0.867, 6.977, 15.823], [3.083, 7.075, 19.469], [6.978, 10.408, 20.733], [5.853, 8.759, 20.661], [1.597, 1.745, 24.288], [3.233, 10.44, 19.331], [8.317, 1.757, 22.908], [9.749, 3.441, 21.034], [4.263, 5.406, 19.325], [6.848, 1.752, 24.301], [8.4, 6.998, 19.459], [4.189, 6.99, 23.197], [1.605, 6.923, 20.843], [2.742, 10.492, 24.715], [6.981, 6.979, 20.867], [5.551, 6.994, 24.678], [4.435, 7.058, 21.123], [2.743, 6.99, 24.716], [7.458, 1.644, 19.057], [7.996, 7.006, 24.729], [2.746, 3.491, 24.714], [9.628, 7.016, 21.077], [5.601, 5.25, 22.713], [1.599, 8.743, 24.292], [5.597, 1.747, 22.716], [1.598, 5.242, 24.291], [3.488, 3.583, 19.09], [2.215, 10.1, 14.74], [5.554, 3.502, 24.67], [1.728, 5.49, 18.704], [8.304, 3.527, 18.992], [11.055, 8.789, 20.621], [4.351, 1.717, 19.23], [5.928, 1.704, 20.573], [9.48, 5.303, 19.122], [11.015, 5.143, 20.48], [10.844, 1.757, 22.704], [1.756, 10.531, 20.98], [10.848, 8.751, 22.708], [5.601, 8.742, 22.719], [10.801, 10.506, 24.662], [6.848, 5.252, 24.303], [9.434, 7.006, 23.197], [7.126, 8.619, 18.798], [8.319, 8.754, 22.911], [7.997, 3.503, 24.723], [7.994, 10.503, 24.72], [9.726, 8.53, 19.044], [5.757, 5.273, 20.652], [4.455, 8.711, 19.207], [3.07, 1.742, 22.9], [10.802, 7.0, 24.67], [9.128, 10.476, 17.214], [9.432, 3.506, 23.192], [4.187, 10.493, 23.198], [4.504, 10.469, 21.066], [8.396, 10.283, 18.98], [1.881, 8.792, 19.093], [10.846, 5.254, 22.707], [3.075, 8.741, 22.907], [8.319, 5.259, 22.912], [3.071, 5.242, 22.902], [1.776, 3.426, 20.378], [10.805, 3.502, 24.664], [6.85, 8.75, 24.306], [4.187, 3.494, 23.193], [5.868, 2.039, 12.275], [4.922, 5.45, 13.87], [0.938, 9.336, 16.781], [7.608, 3.771, 17.116], [3.212, 7.175, 17.401], [3.272, 1.923, 15.494], [10.128, 2.608, 18.581], [2.038, 5.847, 16.882], [5.222, 8.322, 16.821], [3.466, 7.774, 14.425], [9.302, 1.617, 14.609], [6.841, 5.482, 18.725], [8.288, 3.463, 13.214], [2.68, 1.39, 12.189], [2.165, 3.13, 17.527], [6.915, 0.9, 14.369], [0.694, 1.417, 16.301], [1.931, 6.563, 14.382], [3.433, 10.337, 17.303], [6.974, 3.597, 20.561]]}, "run_times": ["melt and quench of 2 cells with the learned potential PET-MAD, 64 runs (164 atoms): 3,773 to 7,438 s each on 4 vCPUs (AMD EPYC).", "r²SCAN relaxation, 128 runs (164 atoms): 340 to 8,489 s each on 16 vCPUs (AMD EPYC, Intel Xeon).", "HSE06 single point, 4 runs (164 atoms): 819 to 1,460 s each on 16 vCPUs (AMD EPYC)."]}